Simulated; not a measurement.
{"formula": "LiMnVF6", "space_group": "P321", "property": "magnetic ordering temperature, exchange couplings and magnons", "method": {"name": "r²SCAN+U (U = 1.7 eV on Mn and 1 eV on V) fit to collinear orders' energies, with a classical Monte Carlo", "program": "The DFT code and UppASD 6.0.2", "known_error": "On oxides and fluorides with a U it was mostly too low, and came within a quarter of the measured ordering temperature for 7 of 9 in our first test but only 1 of 11 in a second, where it gave 0.1 to 2 times the measured one, and it was far too high for a ferromagnetic iodide."}, "notes": ["These values belong to the calculated collinear order, which may well not be the real one, and another order would have others.", "The couplings are from the energies of collinear orders, with the relaxed crystal held. 24 runs were made, in cells of up to 54 atoms. The k-meshes have 16 to 36 points.", "In a ferrimagnet the Curie–Weiss temperature describes only the susceptibility far above the transition, and says little about the transition itself.", "The Curie–Weiss temperature is much rougher than an ordering temperature, and can have the wrong sign where couplings compete.", "A coupling's neighbours are the number of such pairs that an atom of its first site has, on average.", "With a U the couplings and magnons may still be too strong. Classical spins order too low, which can hide that in the temperature.", "The remaining notes are on the crystal's structure and ground state.", "In our tests on five chlorides and bromides, the gap in r²SCAN with a U was up to 1.5 eV too narrow. We have tested no fluoride, whose gap may be several eV too narrow.", "r²SCAN+U can choose the wrong magnetic order, or give one to a crystal that really has none."], "caution": "The crystal's structure or ground state is in some doubt; see the notes after the results.", "values": {"curie_temperature_K": 6.3, "mean_field_temperature_K": 17, "curie_weiss_temperature_K": -15, "model_keeps_the_order": true, "magnon_bandwidth_meV": 4.9, "spin_wave_stiffness_meV_Å2": 6.0, "exchange_stiffness_pJ_per_m": 0.07, "mean_spins_with_what_they_induce_μB": {"Mn": 5.0, "V": 2.0}, "chief_couplings": [{"pair": "Mn–V", "distance_Å": 3.71, "neighbours": 2, "spins": "opposed", "J_meV": -0.22}, {"pair": "Mn–V", "distance_Å": 3.74, "neighbours": 2, "spins": "opposed", "J_meV": -2.05}, {"pair": "Mn–V", "distance_Å": 3.74, "neighbours": 2, "spins": "opposed", "J_meV": -0.12}, {"pair": "Mn–V", "distance_Å": 6.26, "neighbours": 2, "spins": "opposed", "J_meV": 0.02}, {"pair": "Mn–V", "distance_Å": 6.26, "neighbours": 2, "spins": "opposed", "J_meV": 0.0}, {"pair": "Mn–Mn", "distance_Å": 4.65, "neighbours": 2, "spins": "parallel", "J_meV": -0.13}, {"pair": "Mn–Mn", "distance_Å": 4.87, "neighbours": 4, "spins": "parallel", "J_meV": -0.01}, {"pair": "Mn–Mn", "distance_Å": 5.34, "neighbours": 2, "spins": "parallel", "J_meV": -0.07}, {"pair": "Mn–Mn", "distance_Å": 6.74, "neighbours": 4, "spins": "parallel", "J_meV": -0.08}, {"pair": "Mn–Mn", "distance_Å": 7.08, "neighbours": 2, "spins": "parallel", "J_meV": 0.04}, {"pair": "V–V", "distance_Å": 4.65, "neighbours": 2, "spins": "parallel", "J_meV": 0.04}, {"pair": "V–V", "distance_Å": 4.73, "neighbours": 2, "spins": "parallel", "J_meV": 0.04}, {"pair": "V–V", "distance_Å": 5.18, "neighbours": 4, "spins": "parallel", "J_meV": -0.01}, {"pair": "V–V", "distance_Å": 6.96, "neighbours": 4, "spins": "parallel", "J_meV": -0.01}]}, "structure": {"cell": {"a": 8.702, "c": 4.65}, "sites": [["Li", "1a", 0, 0, 0], ["Li", "2d", "1/3", "2/3", 0.5066], ["Mn", "3e", 0.6457, 0, 0], ["V", "3f", 0.314, 0, 0.5], ["F", "6g", 0.1094, 0.5314, 0.2735], ["F", "6g", 0.107, 0.2206, 0.2421], ["F", "6g", 0.2184, 0.7787, 0.7255]], "relaxed_in": "r²SCAN+U (U = 1.7 eV on Mn and 1 eV on V)", "starting_structure": "a measured one from the Crystallography Open Database"}, "ground_state": {"method": "r²SCAN+U", "program": "dft", "energy_above_hull_meV_per_atom": 0, "magnetic_order": "ferrimagnetic", "kind_of_order_is_decided_in_this_method": false}, "notes_on_the_results": {"notes": ["They are fitted to E = −Σ J e·e over pairs of unit vectors, so a positive J favours parallel spins. There are 16 couplings, out to 7.1 Å, which take in those of longer bonds. Of the couplings, 2 are too small to tell from none, and taken as none. The fit has no separate term for 4 bonds within that reach, the shortest at 6.64 Å, so their couplings are either missing or taken in by others. The fit misses the energies by 0.00 meV per spin, where those energies span 4.8 meV per spin.", "All of one atom's couplings add up to: Mn +4.09, V +4.85 meV. In such a sum each counts as positive where it favours this order. In the model, parallel spins lie 4.8 meV per spin above this order, with the structure held.", "In the model this order is stable against every small turn, so no spiral, canting or other order lies lower.", "The magnons are from linear spin-wave theory without anisotropy. Their stiffness is the geometric mean of three principal values that run from 4.0 to 14 meV Å².", "With the same couplings, quantum spins that all had one S would have mean-field and Curie–Weiss temperatures (S + 1)/S times as large as these classical ones. But the model's moments differ in size, and if the real spins do too, no such factor holds.", "The remaining notes are on the crystal's structure and ground state.", "The magnetic order is undecided, since the lowest states are too close to rank with confidence."]}, "run_times": {"this_property": ["r²SCAN+U single point, 2 runs (27 atoms, 36 k-points, spin-polarised): 36 to 48 s each on 4 vCPUs (AMD EPYC).", "r²SCAN+U single point, 22 runs (spin-polarised): from 13 s (27 atoms, 36 k-points) to 54 s (54 atoms, 18 k-points) on 16 vCPUs, summing to 11 min.", "UppASD, classical Heisenberg Monte Carlo temperature scan with the model's ground state and spin waves (6 spins and 69 couplings per cell, supercells of some thousands of spins): 30 s on 16 vCPUs (AMD EPYC).", "Together these used 3.2 vCPU-hours."]}}